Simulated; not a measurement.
{"formula": "LaNiCuP2", "space_group": "I-4m2", "property": "plasma frequency and Fermi velocity", "method": {"name": "r²SCAN", "program": "The DFT code and BoltzTraP2 26.3.1", "known_error": "In our tests on 28 metals, its plasma frequencies missed the measured ones by 13% in the median and were mostly too high, most of all in the magnets Fe and FeSn, at 1.7 and 2.6 times the measured."}, "notes": ["BoltzTraP2 interpolated the bands from 556 irreducible k-points. The sums over the Fermi surface are at 300 K, without spin–orbit coupling. The plasma frequency is Drude's, unscreened. All electrons are taken to have one mean free path λ, which isn't calculated. Correlations that make electrons heavier are left out."], "values": {"plasma_frequency_eV": 4.21, "rms_fermi_velocity_1e5_m_per_s": 4.78, "resistivity_times_mean_free_path_1e-16_ohm_m2": 14.0, "lowest_plasma_frequency_eV": 3.96, "highest_plasma_frequency_eV": 4.33, "resistivity_times_mean_free_path_along_best_axis_1e-16_ohm_m2": 13.3, "resistivity_times_mean_free_path_along_worst_axis_1e-16_ohm_m2": 15.8}, "structure": {"cell": {"a": 3.904, "c": 10.819}, "sites": [["La", "2a", 0, 0, 0], ["Ni", "2c", 0, 0.5, 0.25], ["Cu", "2d", 0, 0.5, 0.75], ["P", "4e", 0, 0, 0.361]], "relaxed_in": "r²SCAN", "starting_structure": "a calculated one from the Alexandria database"}, "ground_state": {"method": "r²SCAN", "program": "dft", "energy_above_hull_meV_per_atom": 26, "magnetic_order": "none"}, "notes_on_the_results": {"notes": ["The plasma frequency is 4.33 eV in the ab plane and 3.96 along c, with a root mean square of 4.21. On their own k-mesh, these sums have 0.49 states per eV and atom at the Fermi level.", "The resistivity times λ is 13.3 × 10⁻¹⁶ Ω m² in the ab plane and 15.8 along c, with a harmonic mean of 14.0."]}, "run_times": {"this_property": ["r²SCAN single point with band energies, 4 runs (5 atoms, 576 k-points): from 12 s (bands at 89 k-points) to 27 s (bands at 320 k-points) on 4 vCPUs (AMD EPYC), summing to 78 s.", "r²SCAN single point with band energies (5 atoms, 576 k-points, bands at 556 k-points): 9 s on 16 vCPUs (AMD EPYC).", "BoltzTraP2, band interpolation and Boltzmann transport, 3 runs (5 atoms, 3 bands): from 4 s (89 irreducible k-points) to 11 s (556 irreducible k-points) on 4 vCPUs (AMD EPYC), summing to 20 s.", "Together these used 8.9 vCPU-minutes."]}}